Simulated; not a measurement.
{"formula": "K2BaPb3O8", "space_group": "R3m", "property": "electric field gradients and quadrupole couplings", "method": {"name": "r²SCAN", "program": "dft", "known_error": "In our tests on 74 crystals, 83 quadrupole couplings of various elements lay typically 10% from the measured ones, and within 25% four times in five, though small ones can be far off."}, "notes": ["The gradients are for atoms at rest. Vzz is the tensor's principal value of largest size. A coupling is the size of eQVzz/h, for the isotope's tabulated quadrupole moment Q (Stone, IAEA, INDC(NDS)-0833, 2021). A site's number counts its element's sites in the structure's order.", "Spin–orbit coupling is left out, which can move the gradients at and beside Pb. In our tests it moved some heavy elements' by next to nothing, and Bi's in Bi₂Se₃ by over half.", "We haven't compared a gradient at Pb with measurement, so the known error doesn't cover it.", "The remaining notes are on the crystal's structure and ground state.", "The gap in r²SCAN is typically 20 to 30% too narrow, by our tests."], "structure": {"cell": {"a": 6.802, "c": 18.881}, "sites": [["K", "3a", 0, 0, 0], ["K", "3a", 0, 0, 0.3726], ["Ba", "3a", 0, 0, 0.6195], ["Pb", "9b", 0.1678, 0.8322, 0.831], ["O", "3a", 0, 0, 0.2303], ["O", "3a", 0, 0, 0.7659], ["O", "9b", 0.1496, 0.8504, 0.1069], ["O", "9b", 0.1865, 0.8135, 0.5583]], "relaxed_in": "r²SCAN", "starting_structure": "a calculated one from the Alexandria database"}, "values": {"sites": {"K1": {"Vzz_1e21_V_per_m2": -6.01, "asymmetry": 0.0, "Vzz_axis": "along c", "isotope": "39K", "quadrupole_coupling_size_MHz": 8.77, "highest_NQR_line_MHz": 4.38}, "K2": {"Vzz_1e21_V_per_m2": -2.79, "asymmetry": 0.0, "Vzz_axis": "along c (towards a neighbouring O)", "isotope": "39K", "quadrupole_coupling_size_MHz": 4.07, "highest_NQR_line_MHz": 2.04}, "Ba": {"Vzz_1e21_V_per_m2": -11.0, "asymmetry": 0.0, "isotope": "137Ba", "quadrupole_coupling_size_MHz": 62.9, "highest_NQR_line_MHz": 31.5}, "Pb": {"Vzz_1e21_V_per_m2": 32.0, "asymmetry": 0.22}, "O1": {"Vzz_1e21_V_per_m2": -5.71, "asymmetry": 0.0, "isotope": "17O", "quadrupole_coupling_size_MHz": 3.54, "highest_NQR_line_MHz": 1.06}, "O2": {"Vzz_1e21_V_per_m2": -4.91, "asymmetry": 0.0, "isotope": "17O", "quadrupole_coupling_size_MHz": 3.04, "highest_NQR_line_MHz": 0.911}, "O3": {"Vzz_1e21_V_per_m2": -11.2, "asymmetry": 0.79, "isotope": "17O", "quadrupole_coupling_size_MHz": 6.95, "highest_NQR_line_MHz": 1.9}, "O4": {"Vzz_1e21_V_per_m2": -10.1, "asymmetry": 0.74, "isotope": "17O", "quadrupole_coupling_size_MHz": 6.25, "highest_NQR_line_MHz": 1.72}}}, "ground_state": {"method": "r²SCAN", "program": "dft", "energy_above_hull_meV_per_atom": 74, "magnetic_order": "none"}, "run_times": {"this_property": ["r²SCAN single point with electric field gradients (14 atoms, 196 k-points): 35 s on 4 vCPUs (Intel Xeon)."]}}